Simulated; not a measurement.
{"formula": "Hg5Te4S", "space_group": "R3m", "property": "surface energy and work function", "of": {"face": "(0 0 0 1)", "terminations": ["Hg, with S at 0.61 Å beneath it as cut", "Te, with Hg at 1.01 Å, Te at 3.82 Å, Hg at 4.84 Å, Te at 7.64 Å, Hg at 8.67 Å and Te at 11.47 Å beneath it as cut"]}, "method": {"name": "r²SCAN+rVV10 on a slab", "program": "dft", "known_error": "In our r²SCAN tests, work functions were 0.2 eV too low on average and up to 0.7 (37 faces of 16 crystals), and five elements' mean surface energies within 21% of measurement; compounds' are untested."}, "notes": ["The surface stress is rough: in our test on one face of a metal, it went from 0.8 to 1.9 N/m with the mesh and the thickness.", "The cut breaks 5.6 Hg–Te (2.83 Å) bonds per nm², for the two new faces together.", "The slab's two sides differ, so its energy and stress are their means, and any pair of numbers is in the order of the terminations.", "The slab is bare and stoichiometric. A learned potential (PET-OMat) chose its cut and starting positions, from which r²SCAN+rVV10 relaxed it, with its middle held. A reconstruction may have been missed, and no other thickness was tried.", "The values leave out spin–orbit coupling."], "caution": "The crystal's structure or ground state is in some doubt; see the notes after the results.", "structure": {"cell": {"a": 4.53, "c": 55.433}, "sites": [["Hg", "3a", 0, 0, 0], ["Hg", "3a", 0, 0, 0.1949], ["Hg", "3a", 0, 0, 0.3904], ["Hg", "3a", 0, 0, 0.5973], ["Hg", "3a", 0, 0, 0.7925], ["Te", "3a", 0, 0, 0.1443], ["Te", "3a", 0, 0, 0.5467], ["Te", "3a", 0, 0, 0.742], ["Te", "3a", 0, 0, 0.9489], ["S", "3a", 0, 0, 0.3444]], "relaxed_in": "r²SCAN+rVV10", "starting_structure": "a calculated one from the Alexandria database", "slab": {"atoms": 10, "thickness_A": 18.5, "surface_cell": {"a": 4.53, "b": 4.53, "gamma": 120.0}}}, "values": {"mean_surface_energy_J_per_m2": 0.46, "work_function_eV": [4.07, 5.98], "mean_tensile_surface_stress_averaged_over_directions_N_per_m": 0.2, "outer_atoms_move_out_from_slab_middle_A": [{"Hg": -0.47}, {"Te": 0.04}]}, "ground_state": {"method": "r²SCAN+rVV10", "program": "dft", "energy_above_hull_meV_per_atom": 34, "magnetic_order": "none"}, "notes_on_the_results": {"notes": ["The remaining notes are on the crystal's structure and ground state.", "The ground state's bands, in r²SCAN+rVV10, touch or overlap only slightly, and that functional can close a real gap."]}, "run_times": {"this_property": ["The learned potential PET-OMat, first guess at the structure, which DFT may not use (10 atoms): 7 s on 4 vCPUs (AMD EPYC).", "The learned potential PET-OMat, screening and relaxations of candidate slabs, 3 runs (at most 112 atoms): from 25 s (1 face) to 6.3 min (14 faces) on 16 vCPUs (AMD EPYC), summing to 8.9 min.", "r²SCAN+rVV10 relaxation in a fixed cell, 4 runs (cell with vacuum): from 15 s (10 atoms, 64 k-points, 5 steps) to 10 min (60 atoms, 8 k-points, 15 steps) on 16 vCPUs (AMD EPYC), summing to 19 min.", "r²SCAN+rVV10 single point, 6 runs: from 41 s (10 atoms, 576 k-points) to 4.1 min (60 atoms, 18 k-points, cell with vacuum) on 16 vCPUs (AMD EPYC), summing to 15 min.", "r²SCAN+rVV10 single point (10 atoms, 144 k-points, cell with vacuum): 36 s on 4 vCPUs (AMD EPYC).", "r²SCAN+rVV10 single point with band energies, 3 runs (cell with vacuum): from 4.4 min (50 atoms, 21 k-points, bands at 11 k-points) to 5.5 min (60 atoms, 18 k-points, bands at 10 k-points) on 16 vCPUs (AMD EPYC), summing to 15 min.", "Together these used 15 vCPU-hours.", "These runs were for 4 cuts of its faces together."]}}